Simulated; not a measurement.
{"series": "Core levels after adsorption of trimethylsilyl compounds, Me3SiX, on bare Cu₂O(111)", "what_changes": "the group X", "about": "These values are gathered from the members' own records, and the series may have further members that aren't given here. A pair of members is compared in the methods that have both. The methods disagree on it if two put it in opposite orders, each by more than any stated margin, and it's otherwise too close to tell if one is within that margin. Signs are counted likewise. A percentage is null where the mean size is within the margin. Agreement between methods doesn't show that they're right.", "quantities": [{"quantity": "Si 2p3/2 binding energy from the clean face's vacuum level, in eV", "methods_and_checks": ["Plane-wave PAW DFT in VASP 6.6.1, as the difference of total energies with and without a core hole, corrected on a surface for the hole's periodic images. Each functional takes the same structure, which r²SCAN+rVV10 in our DFT code relaxed, mostly from a learned potential's proposal. Each element's binding energies are tied to one measured line, so the functionals' agreement on their size shows little, and it's their changes between members that test them. The runs have a frozen core, and on our test molecules r²SCAN's 2p shifts of Al, Si, P and S were on average 6 to 7% larger than all-electron PySCF's, by up to 0.6 eV, and some metals' were off by as large a share or more. A small shift whose initial- and final-state parts nearly cancel can be off by a larger one. A member with unlike atoms of an element gives the sort that its note names. Unless the quantity names an element, that atom can be of another element from one member to the next, as the one that binds comes first. Outside metals each face has its own zero, its vacuum level, so a change of binding energy between faces includes that of their potentials, and spectra wouldn't show it as it stands. Members can differ in their site and coverage, and their own records have the known errors."], "members": [{"member": "SiMe3Cl", "note": "2p3/2 of Si in SiMe3Cl, bonded to 3 C and Cl; its own record has a doubt; its sort is unchecked against measurements. Its energy was slow to settle, probably as electrons drifted into a level that the hole pulls down, so every functional's value may include some or all of that transfer.", "HSE06": 107.07, "PBEsol": 106.81}, {"member": "SiMe3(NMe2)", "note": "2p3/2 of Si in SiMe3(NMe2), bonded to N and 3 C; its sort is unchecked against measurements", "r²SCAN": 106.31, "HSE06": 106.36, "PBEsol": 106.26}]}, {"quantity": "shift of the named atom's line from the free molecule's, in eV", "methods_and_checks": ["Plane-wave PAW DFT in VASP 6.6.1, as the difference of total energies with and without a core hole, corrected on a surface for the hole's periodic images. Each functional takes the same structure, which r²SCAN+rVV10 in our DFT code relaxed, mostly from a learned potential's proposal. Each element's binding energies are tied to one measured line, so the functionals' agreement on their size shows little, and it's their changes between members that test them. The runs have a frozen core, and on our test molecules r²SCAN's 2p shifts of Al, Si, P and S were on average 6 to 7% larger than all-electron PySCF's, by up to 0.6 eV, and some metals' were off by as large a share or more. A small shift whose initial- and final-state parts nearly cancel can be off by a larger one. A member with unlike atoms of an element gives the sort that its note names. Unless the quantity names an element, that atom can be of another element from one member to the next, as the one that binds comes first. Outside metals each face has its own zero, its vacuum level, so a change of binding energy between faces includes that of their potentials, and spectra wouldn't show it as it stands. Members can differ in their site and coverage, and their own records have the known errors."], "members": [{"member": "SiMe3Cl", "note": "2p3/2 of Si in SiMe3Cl, bonded to 3 C and Cl; counted from free SiMe3Cl's Si bonded to 3 C and Cl; its own record has a doubt; its sort is unchecked against measurements. Its energy was slow to settle, probably as electrons drifted into a level that the hole pulls down, so every functional's value may include some or all of that transfer.", "HSE06": 0.12, "PBEsol": -0.08}, {"member": "SiMe3(NMe2)", "note": "2p3/2 of Si in SiMe3(NMe2), bonded to N and 3 C; counted from free SiMe3(NMe2)'s Si bonded to N and 3 C; its sort is unchecked against measurements", "r²SCAN": 0.45, "HSE06": 0.49, "PBEsol": 0.4}]}, {"quantity": "C 1s binding energy from the clean face's vacuum level, in eV", "methods_and_checks": ["Plane-wave PAW DFT in VASP 6.6.1, as the difference of total energies with and without a core hole, corrected on a surface for the hole's periodic images. Each functional takes the same structure, which r²SCAN+rVV10 in our DFT code relaxed, mostly from a learned potential's proposal. Each element's binding energies are tied to one measured line, so the functionals' agreement on their size shows little, and it's their changes between members that test them. The runs have a frozen core, and on our test molecules r²SCAN's 2p shifts of Al, Si, P and S were on average 6 to 7% larger than all-electron PySCF's, by up to 0.6 eV, and some metals' were off by as large a share or more. A small shift whose initial- and final-state parts nearly cancel can be off by a larger one. A member with unlike atoms of an element gives the sort that its note names. Unless the quantity names an element, that atom can be of another element from one member to the next, as the one that binds comes first. Outside metals each face has its own zero, its vacuum level, so a change of binding energy between faces includes that of their potentials, and spectra wouldn't show it as it stands. Members can differ in their site and coverage, and their own records have the known errors."], "members": [{"member": "SiMe3Cl", "note": "1s of C in SiMe3Cl, bonded to 3 H and Si; its own record has a doubt; its sort is unchecked against measurements", "r²SCAN": 289.79, "HSE06": 289.88, "PBEsol": 289.77}, {"member": "SiMe3(NMe2)", "note": "1s of C in SiMe3(NMe2), bonded to 3 H and N; its sort is unchecked against measurements", "r²SCAN": 290.96, "HSE06": 291.0, "PBEsol": 290.89}], "agreement": {"margin": 0.1, "all methods": {"on_each_member's_sign": {"agree": 2, "disagree": 0}, "on_each_pair's_order": {"agree": 1, "disagree": 0}}, "HSE06 against r²SCAN": {"on_each_member's_sign": {"agree": 2, "disagree": 0}, "on_each_pair's_order": {"agree": 1, "disagree": 0}, "mean_difference": 0.065, "mean_absolute_difference_as_percent_of_the_mean_size": 0.0, "mean_absolute_difference_in_changes_between_members_as_percent_of_their_mean_size": 4.3}, "PBEsol against r²SCAN": {"on_each_member's_sign": {"agree": 2, "disagree": 0}, "on_each_pair's_order": {"agree": 1, "disagree": 0}, "mean_difference": -0.045, "mean_absolute_difference_as_percent_of_the_mean_size": 0.0, "mean_absolute_difference_in_changes_between_members_as_percent_of_their_mean_size": 4.3}}}, {"quantity": "shift from the substrate's own line, of a surface atom that the species has changed, in eV", "methods_and_checks": ["Plane-wave PAW DFT in VASP 6.6.1, as the difference of total energies with and without a core hole, corrected on a surface for the hole's periodic images. Each functional takes the same structure, which r²SCAN+rVV10 in our DFT code relaxed, mostly from a learned potential's proposal. Each element's binding energies are tied to one measured line, so the functionals' agreement on their size shows little, and it's their changes between members that test them. The runs have a frozen core, and on our test molecules r²SCAN's 2p shifts of Al, Si, P and S were on average 6 to 7% larger than all-electron PySCF's, by up to 0.6 eV, and some metals' were off by as large a share or more. A small shift whose initial- and final-state parts nearly cancel can be off by a larger one. A member with unlike atoms of an element gives the sort that its note names. Unless the quantity names an element, that atom can be of another element from one member to the next, as the one that binds comes first. Outside metals each face has its own zero, its vacuum level, so a change of binding energy between faces includes that of their potentials, and spectra wouldn't show it as it stands. Members can differ in their site and coverage, and their own records have the known errors."], "members": [{"member": "SiMe3Cl", "note": "2p3/2 of surface Cu bonded to O, and to Cl of the species; its own record has a doubt; its sort is unchecked against measurements", "r²SCAN": 0.36, "HSE06": 0.4, "PBEsol": 0.34}, {"member": "SiMe3(NMe2)", "note": "2p3/2 of surface Cu bonded to O, and to N of the species; its sort is unchecked against measurements", "r²SCAN": 0.34, "HSE06": 0.35, "PBEsol": 0.3}], "agreement": {"margin": 0.1, "all methods": {"on_each_member's_sign": {"agree": 2, "disagree": 0}, "on_each_pair's_order": {"agree": 0, "disagree": 0, "too_close_to_tell": 1}}, "HSE06 against r²SCAN": {"on_each_member's_sign": {"agree": 2, "disagree": 0}, "on_each_pair's_order": {"agree": 0, "disagree": 0, "too_close_to_tell": 1}, "mean_difference": 0.025, "mean_absolute_difference_as_percent_of_the_mean_size": 7.1, "mean_absolute_difference_in_changes_between_members_as_percent_of_their_mean_size": null}, "PBEsol against r²SCAN": {"on_each_member's_sign": {"agree": 2, "disagree": 0}, "on_each_pair's_order": {"agree": 0, "disagree": 0, "too_close_to_tell": 1}, "mean_difference": -0.03, "mean_absolute_difference_as_percent_of_the_mean_size": 8.6, "mean_absolute_difference_in_changes_between_members_as_percent_of_their_mean_size": null}}}]}